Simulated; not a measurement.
{"formula": "FeSbO2F2", "space_group": "C2/c", "property": "quasiparticle band gap", "method": {"name": "G₀W₀ from r²SCAN, without phonons or spin–orbit coupling, but for the values that name the coupling", "program": "VASP 6.6.1", "known_error": "In our tests on 16 magnetic insulators of 3d metals, G₀W₀ from r²SCAN missed the measured gap, mostly an optical one, by 0.35 eV on average and by 1.1 at worst, and was usually too narrow."}, "notes": ["The d orbitals of Fe are filled as in the ground state, but neither r²SCAN nor G₀W₀ has a U.", "Whether the gap is direct is judged in the zone of the magnetic cell, which is twice as large as the crystal's primitive cell and folds its bands.", "Excitations within a partly filled d shell can absorb light far below this gap.", "VASP gives the quasiparticle levels, in the ground state's magnetic order, and our own scripts extrapolate them in k-points and basis and interpolate them between k-points.", "The remaining notes are on the crystal's structure and ground state.", "r²SCAN+U can choose the wrong magnetic order, or give one to a crystal that really has none."], "caution": "Some of these results are doubtful; see the notes after them.", "structure": {"cell": {"a": 11.918, "b": 4.987, "c": 5.514, "beta": 103.85}, "sites": [["Fe", "4c", 0.25, 0.25, 0], ["Sb", "4e", 0, 0.1835, 0.25], ["O", "8f", 0.0979, 0.0886, 0.9706], ["F", "8f", 0.1975, 0.4507, 0.6809]], "relaxed_in": "r²SCAN+U (U = 2.5 eV on Fe)", "starting_structure": "a measured one from the Crystallography Open Database"}, "values": {"band_gap_eV": 3.05, "gap_type": "indirect, but nearly direct", "least_direct_gap_eV": 3.09, "numerical_error_eV": 0.2, "band_gap_with_spin_orbit_eV": 3.05, "band_gap_in_r²SCAN_eV": 1.19, "quasiparticle_weight_at_valence_top": 0.73, "quasiparticle_weight_at_conduction_bottom": 0.6}, "ground_state": {"method": "r²SCAN+U", "program": "our DFT code", "energy_above_hull_meV_per_atom": 0, "band_gap_eV": 1.59, "band_gap_with_spin_orbit_eV": 1.58, "magnetic_order": "antiferromagnetic"}, "notes_on_the_results": {"notes": ["Other k-points, in another valley or along a flat band, lie so near an edge in energy that whether the gap is direct is too close to tell.", "By their charge within the atoms' spheres, at the nearest k-points that were calculated, the states at the top are 39% O p and 12% Sb s, and those at the bottom 85% Fe d. In these runs r²SCAN's own gap is 1.19 eV. The electrons' permittivity ε∞, in the RPA on r²SCAN's orbitals, is 4.7 on the finest mesh. The quasiparticles' weights Z are 0.73 at the top and 0.60 at the bottom.", "Convergence: meshes of 8 and 12 k-points, with the screening and the empty bands cut off at 100 eV, put the two edge states 3.00 eV apart. Extrapolating the mesh changes that by +0.01 eV, and extrapolating the basis by +0.04 eV. These steps are numerical, and only their sum is G₀W₀'s gap. The basis's effect was found on a coarse mesh, in the chemical cell with parallel spins, with cutoffs of up to 350 eV, and carried to these states by a fit on their orbitals. The gap's numerical error is about ±0.20 eV, mostly from the basis.", "With spin–orbit coupling and the spins along c, the gap is 3.05 eV. The shifts are those of like states in PBEsol+U, at the edges' k-points and others near them in energy. They are found in a fixed potential, so any reordering of the d orbitals is left out. Self-consistent r²SCAN+U was tried first, but didn't finish, or didn't reach this state or find its like levels."]}, "run_times": {"this_property": ["Our DFT code, r²SCAN+U single point with band energies (24 atoms, 140 k-points, bands at 4 k-points, spin-polarised): 18 s on 16 vCPUs (AMD EPYC)."]}}